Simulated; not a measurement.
{"formula": "CaAu6In2", "space_group": "C2/m", "property": "electric field gradients and quadrupole couplings", "method": {"name": "r²SCAN", "program": "dft", "known_error": "These runs use's own PAW data, which differ from the ground state's."}, "notes": ["The gradients are for atoms at rest. Vzz is the tensor's principal value of largest size. A coupling is the size of eQVzz/h, for the isotope's tabulated quadrupole moment Q (Stone, IAEA, INDC(NDS)-0833, 2021). A site's number counts its element's sites in the structure's order.", "Spin–orbit coupling is left out, which can move the gradients at and beside Au and In. In our tests it moved some heavy elements' by next to nothing, and Bi's in Bi₂Se₃ by over half."], "caution": "Some of these results are doubtful; see the notes after them.", "values": {"sites": {"Ca": {"Vzz_1e21_V_per_m2": -1.76, "asymmetry": 0.57, "isotope": "43Ca", "quadrupole_coupling_size_MHz": 1.73, "highest_NQR_line_MHz": 0.359}, "Au1": {"Vzz_1e21_V_per_m2": 7.99, "asymmetry": 0.38, "Vzz_axis": "at 86° to its shortest bond (to In)", "isotope": "197Au", "quadrupole_coupling_size_MHz": 106, "highest_NQR_line_MHz": 54.1}, "Au2": {"Vzz_1e21_V_per_m2": 15.5, "asymmetry": 0.55, "Vzz_axis": "at 76° to its shortest bond (to Au)", "isotope": "197Au", "quadrupole_coupling_size_MHz": 205, "highest_NQR_line_MHz": 108}, "In": {"Vzz_1e21_V_per_m2": 6.53, "asymmetry": 0.82, "isotope": "115In", "quadrupole_coupling_size_MHz": 122, "highest_NQR_line_MHz": 19.2}}}, "structure": {"cell": {"a": 5.354, "b": 14.719, "c": 5.155, "beta": 119.8}, "sites": [["Ca", "2a", 0, 0, 0], ["Au", "4i", 0.3467, 0, 0.6743], ["Au", "8j", 0.1432, 0.3285, 0.8226], ["In", "4h", 0, 0.1577, 0.5]], "relaxed_in": "r²SCAN", "starting_structure": "a calculated one from the Alexandria database"}, "ground_state": {"method": "r²SCAN", "program": "dft", "energy_above_hull_meV_per_atom": 74, "magnetic_order": "none"}, "notes_on_the_results": {"notes": ["By Löwdin's projections in the DFT code, Au1's d orbitals hold 9.69 electrons, and dxy + dx²−y² − (dxz + dyz)/2 − dz² is −0.04, with z along the axis of Vzz; Au2's d orbitals hold 9.71 electrons, and dxy + dx²−y² − (dxz + dyz)/2 − dz² is 0.00, with z along the axis of Vzz. These counts move charge from anions to cations, so they compare only between sites with like neighbours, and to about 0.03 electron. A positive imbalance makes Vzz more positive, but uneven p orbitals, which aren't counted, often outweigh it.", "The gradient at Au1 and Au2 is less sure than the known error says. Those of linear gold(I) were 11 to 38% too small, and those of square-planar gold(III) up to 1.9 mm/s off, most of all where the measured one is near zero.", "At Ca and In, a coarser mesh of k-points may change the gradient by up to a quarter, or by 0.04 × 10²¹ V/m² where it is small.", "Where the asymmetry is near 1, Vzz's sign and axis say little."]}, "run_times": {"this_property": ["r²SCAN single point with electric field gradients (9 atoms, 2,400 k-points): 59 s on 16 vCPUs (Intel Xeon).", "r²SCAN single point with electric field gradients on a coarser k-mesh as a check (9 atoms, 1,080 k-points): 67 s on 4 vCPUs (Intel Xeon).", "r²SCAN single point (9 atoms, 540 k-points): 21 s on 16 vCPUs (AMD EPYC).", "Together these used 26 vCPU-minutes."]}}